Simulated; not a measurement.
{"formula": "Ba2InReO6", "space_group": "Fm-3m", "property": "plasma frequency and Fermi velocity", "method": {"name": "r²SCAN", "program": "The DFT code and BoltzTraP2 26.3.1", "known_error": "In our tests on 28 metals, its plasma frequencies missed the measured ones by 13% in the median and were mostly too high, most of all in the magnets Fe and FeSn, at 1.7 and 2.6 times the measured."}, "notes": ["BoltzTraP2 interpolated the bands from 145 irreducible k-points. The sums over the Fermi surface are at 300 K, without spin–orbit coupling. The plasma frequency is Drude's, unscreened. All electrons are taken to have one mean free path λ, which isn't calculated. Correlations that make electrons heavier are left out.", "These are the figures of the magnetic order that is given, and can change much with that order.", "The remaining notes are on the crystal's structure and ground state.", "Without a U, r²SCAN can turn an insulating oxide or halide with moments into a metal.", "The magnetic orders were compared without spin–orbit coupling, which is strong on Re, and can change which is lowest.", "r²SCAN can give a metal moments that are too large, or that the real one lacks, and can choose the wrong order."], "caution": "The crystal's structure or ground state is in some doubt; see the notes after the results.", "values": {"plasma_frequency_eV": 1.66, "rms_fermi_velocity_1e5_m_per_s": 1.85, "resistivity_times_mean_free_path_1e-16_ohm_m2": 34.2, "spin_polarisation_of_current_percent": 100}, "structure": {"cell": {"a": 8.245}, "sites": [["Ba", "8c", 0.25, 0.25, 0.25], ["In", "4a", 0, 0, 0], ["Re", "4b", 0.5, 0.5, 0.5], ["O", "24e", 0.2609, 0, 0]], "relaxed_in": "r²SCAN", "starting_structure": "a calculated one from the Materials Cloud three-dimensional crystals database, as copied in the data set Massive Atomic Diversity"}, "ground_state": {"method": "r²SCAN", "program": "dft", "energy_above_hull_meV_per_atom": 8, "magnetic_order": "ferromagnetic"}, "notes_on_the_results": {"notes": ["The mean plasma frequency is 1.66 eV for the majority spin and 0.00 eV for the minority spin, which add in squares. In these sums the two spins have 0.43 and 0.00 states per eV and atom. With one relaxation time, the current's spin polarisation is 100%, in favour of the majority spin.", "The remaining notes are on the crystal's structure and ground state.", "The Re ions lie on a symmetry axis and, by a rough count from the net moment, may have their d level partly filled. Uniform strains that split it led to no clearly lower state, but no run started from a Jahn–Teller distortion that alternates from ion to ion. So r²SCAN could have missed a gap that needs such a distortion, or an order of the orbitals or charges."]}, "run_times": {"this_property": ["r²SCAN single point with band energies, 5 runs (10 atoms, 864 k-points, spin-polarised): from 8 s (bands at 29 k-points) to 24 s (bands at 320 k-points) on 16 vCPUs (AMD EPYC), summing to 70 s.", "BoltzTraP2, band interpolation and Boltzmann transport, 3 runs (10 atoms, 3 bands): from 4 s (29 irreducible k-points) to 4 s (145 irreducible k-points) on 4 vCPUs (AMD EPYC), summing to 12 s.", "Together these used 19 vCPU-minutes."]}}